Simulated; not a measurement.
{"material": "amorphous Hf₀.₆Ta₀.₄O₂.₂ on GaN", "family": "amorphous insulators on GaN and silicon carbide", "design": {"channel": "GaN", "host": "Hf", "guest": "Ta", "share": 0.4, "nitrogen": 0}, "what": "one cell of amorphous Hf₀.₆Ta₀.₄O₂.₂", "formula": "Hf18Ta12O66", "method": "Quenched from the melt with the learned potential PET-MAD, which also gave the vibrations, and relaxed with its cell in r²SCAN (our DFT code). The gap with vibrations is from one snapshot, so its difference from the gap at rest is noisy. A gap is at Γ. It passes over one filled level for every 20 anions, and up to as many empty ones that are spread over fewer than ten atoms. The optical permittivity is from r²SCAN in VASP.", "check_against_measurements": {"summary": "Barriers for holes were compared with 18 photoemission values from three groups, mostly of simple oxides on GaN. A change of insulator within one group's values was 0.63 eV off, against 1.03 eV for predicting no change, but among the metal oxides alone it was hardly better than predicting no change. Barriers for electrons failed the same check (1.6 eV off, no better than no change), and oxynitrides, the interface's own dipole and the other properties are unchecked.", "properties": {"barrier for holes": {"bar": "missed, with an error in a change of 0.63 eV, where 0.5 was allowed and predicting no change gives 1.03", "least_change_taken_as_resolved": "0.65 eV"}}, "failed": {"barrier for electrons": "an error in a change of 1.63 eV, against a bar of 0.50 and 1.60 for predicting no change"}}, "known_limit": "Against 12 measured cases on GaN and SiC, ten of this method's conduction edges were within about 0.8 eV, as often high as low. MgO's was about 3 eV too low, and that of an oxide of Al and Ti 1.5 eV too high. So a change in the barrier for electrons between insulators was no better than predicting none.", "caveats": ["By our own rule, a cell is partly crystallised if its cations' strongest Bragg peak is over half a perfect crystal's. Glassy ones have 0.15 to 0.4 of it, and some lie between.", "The hybrid's gaps of these glasses can miss those of real films by about 2 eV either way. Silica's is 9.9 eV against a measured 8.9 (Afanas'ev and Stesmans, 2000), and MgO's barriers on GaN are 2.3 eV for holes and 0.1 for electrons, against a measured 1.2 and 2.8 (Supardan and colleagues, 2019)."], "quench_ps": 13.8, "partly_crystallised": false, "density_g_cm3": 7.909, "optical_permittivity_zz": 3.935, "gap_ev": {"r2scan": 4.36, "hse06": 5.263, "dielectric_dependent_pbe0": 6.074, "dielectric_dependent_pbe0_with_vibrations": 6.128}, "cations": {"Hf": {"anions_around": 6.278, "median_bond_angstrom": 2.104}, "Ta": {"anions_around": 5.917, "median_bond_angstrom": 1.994}}, "largest_force_left_ev_angstrom": 0.033, "structure_from_learned_potential": {"lattice_angstrom": [[11.062, 0.0, 0.0], [0.0, 11.062, 0.0], [0.0, 0.0, 11.062]], "sites_fractional": [["Hf", 0.3421, 0.7042, 0.4087], ["O", 0.8903, 0.2006, 0.946], ["O", 0.2052, 0.8352, 0.0652], ["O", 0.2555, 0.3117, 0.9674], ["Hf", 0.4417, 0.214, 0.3123], ["Ta", 0.2145, 0.6846, 0.1425], ["Ta", 0.7463, 0.3325, 0.3002], ["Hf", 0.196, 0.474, 0.8836], ["O", 0.7073, 0.8407, 0.7834], ["O", 0.8637, 0.0538, 0.5183], ["O", 0.5778, 0.9946, 0.6351], ["Ta", 0.1767, 0.5837, 0.5919], ["O", 0.3665, 0.6422, 0.2251], ["O", 0.3583, 0.9723, 0.6706], ["O", 0.0966, 0.8441, 0.7846], ["Ta", 0.7679, 0.6478, 0.7138], ["Ta", 0.2017, 0.1918, 0.8433], ["O", 0.2259, 0.5527, 0.4098], ["Hf", 0.1446, 0.3761, 0.4153], ["O", 0.6352, 0.7625, 0.0611], ["O", 0.8619, 0.7767, 0.6426], ["O", 0.4522, 0.9116, 0.0757], ["O", 0.4717, 0.3711, 0.4218], ["O", 0.104, 0.0855, 0.7431], ["O", 0.5332, 0.2214, 0.7123], ["Hf", 0.1936, 0.9033, 0.648], ["O", 0.3149, 0.2119, 0.7238], ["O", 0.1026, 0.0079, 0.5284], ["Ta", 0.1369, 0.9236, 0.3677], ["Hf", 0.2924, 0.9953, 0.0704], ["Hf", 0.7509, 0.9324, 0.6208], ["O", 0.0925, 0.3232, 0.8067], ["O", 0.8255, 0.5998, 0.1271], ["O", 0.4876, 0.8181, 0.3588], ["Hf", 0.9551, 0.4769, 0.1661], ["Hf", 0.4173, 0.3168, 0.5923], ["O", 0.1853, 0.0134, 0.2405], ["Hf", 0.2328, 0.28, 0.1487], ["O", 0.8272, 0.3413, 0.1554], ["O", 0.3637, 0.3837, 0.1911], ["Hf", 0.4634, 0.6109, 0.7397], ["O", 0.0277, 0.2565, 0.511], ["O", 0.195, 0.7757, 0.3067], ["O", 0.5125, 0.0385, 0.305], ["O", 0.2538, 0.4011, 0.5747], ["O", 0.7597, 0.4417, 0.9416], ["Ta", 0.9605, 0.0852, 0.042], ["O", 0.3555, 0.4849, 0.8024], ["O", 0.8575, 0.6815, 0.866], ["O", 0.6112, 0.6649, 0.6212], ["O", 0.2446, 0.5824, 0.0136], ["O", 0.9238, 0.934, 0.984], ["Ta", 0.9773, 0.1293, 0.6229], ["O", 0.5834, 0.3032, 0.2349], ["Ta", 0.464, 0.0793, 0.7613], ["Hf", 0.9263, 0.8458, 0.8247], ["O", 0.5308, 0.4553, 0.6354], ["O", 0.3026, 0.8963, 0.4654], ["O", 0.8829, 0.005, 0.731], ["O", 0.5614, 0.0144, 0.8804], ["O", 0.3228, 0.0642, 0.8994], ["O", 0.6296, 0.6274, 0.8457], ["O", 0.8536, 0.4876, 0.7268], ["O", 0.7143, 0.3552, 0.4952], ["O", 0.6696, 0.4974, 0.323], ["Ta", 0.7041, 0.5858, 0.0131], ["O", 0.0989, 0.3717, 0.2299], ["Hf", 0.4923, 0.4916, 0.2515], ["Hf", 0.5669, 0.8787, 0.2094], ["Hf", 0.5707, 0.8344, 0.907], ["O", 0.495, 0.5977, 0.4114], ["Hf", 0.8827, 0.4026, 0.5551], ["O", 0.5715, 0.5276, 0.0936], ["O", 0.902, 0.4142, 0.3599], ["O", 0.0673, 0.6205, 0.1837], ["Ta", 0.8186, 0.0082, 0.3369], ["O", 0.2562, 0.2498, 0.3477], ["O", 0.9229, 0.092, 0.201], ["Ta", 0.6234, 0.5157, 0.4983], ["O", 0.8867, 0.2596, 0.6922], ["O", 0.6967, 0.924, 0.4424], ["O", 0.1287, 0.5792, 0.7531], ["O", 0.0387, 0.4977, 0.5348], ["O", 0.4323, 0.1503, 0.4915], ["O", 0.1305, 0.1206, 0.0217], ["Hf", 0.4774, 0.9728, 0.4766], ["O", 0.1431, 0.7494, 0.5535], ["O", 0.0147, 0.4457, 0.9903], ["Hf", 0.9032, 0.3672, 0.8655], ["O", 0.7569, 0.1667, 0.3459], ["O", 0.3489, 0.6548, 0.5982], ["O", 0.4303, 0.7638, 0.8304], ["O", 0.3571, 0.1456, 0.1529], ["O", 0.7328, 0.942, 0.2077], ["O", 0.7858, 0.5692, 0.5399], ["O", 0.9675, 0.9122, 0.3483]]}, "structure_after_r2scan": {"lattice_angstrom": [[11.192, 0.076, 0.334], [0.076, 11.033, -0.0], [0.334, -0.0, 10.961]], "sites_fractional": [["Hf", 0.3441, 0.704, 0.4105], ["O", 0.8937, 0.2018, 0.9455], ["O", 0.2236, 0.8251, 0.062], ["O", 0.243, 0.3013, 0.9675], ["Hf", 0.4476, 0.217, 0.3089], ["Ta", 0.2218, 0.6783, 0.1452], ["Ta", 0.7506, 0.3288, 0.3025], ["Hf", 0.1901, 0.4687, 0.8886], ["O", 0.6941, 0.8357, 0.7744], ["O", 0.861, 0.0605, 0.5155], ["O", 0.5752, 0.9952, 0.6201], ["Ta", 0.1729, 0.5854, 0.5991], ["O", 0.3722, 0.6394, 0.2265], ["O", 0.3567, 0.9692, 0.663], ["O", 0.0889, 0.8444, 0.7856], ["Ta", 0.7572, 0.6492, 0.7124], ["Ta", 0.1918, 0.1839, 0.842], ["O", 0.2307, 0.5544, 0.4142], ["Hf", 0.1495, 0.38, 0.42], ["O", 0.6446, 0.7738, 0.0574], ["O", 0.8619, 0.7739, 0.6445], ["O", 0.4561, 0.914, 0.0777], ["O", 0.4736, 0.3709, 0.4225], ["O", 0.0989, 0.0839, 0.7355], ["O", 0.5272, 0.2229, 0.7121], ["Hf", 0.1886, 0.9089, 0.6467], ["O", 0.3103, 0.205, 0.7201], ["O", 0.0954, 0.0062, 0.5246], ["Ta", 0.1329, 0.9187, 0.3654], ["Hf", 0.2943, 0.995, 0.0685], ["Hf", 0.7495, 0.9315, 0.6159], ["O", 0.0939, 0.3217, 0.8048], ["O", 0.8293, 0.6024, 0.1332], ["O", 0.491, 0.8221, 0.3616], ["Hf", 0.9604, 0.4833, 0.1766], ["Hf", 0.413, 0.3202, 0.5961], ["O", 0.1843, 0.0102, 0.2369], ["Hf", 0.2493, 0.2947, 0.1515], ["O", 0.8448, 0.3383, 0.1601], ["O", 0.3861, 0.3814, 0.1867], ["Hf", 0.4574, 0.6109, 0.7432], ["O", 0.0265, 0.2578, 0.5077], ["O", 0.201, 0.7714, 0.3083], ["O", 0.5151, 0.0416, 0.3049], ["O", 0.2502, 0.4023, 0.5787], ["O", 0.7635, 0.4455, 0.9501], ["Ta", 0.9553, 0.0792, 0.0373], ["O", 0.3497, 0.4793, 0.7984], ["O", 0.8391, 0.6841, 0.8742], ["O", 0.6051, 0.6664, 0.6194], ["O", 0.2497, 0.5565, 0.028], ["O", 0.9071, 0.9316, 0.9814], ["Ta", 0.9714, 0.129, 0.6203], ["O", 0.596, 0.3034, 0.233], ["Ta", 0.4613, 0.0776, 0.7554], ["Hf", 0.9184, 0.8442, 0.8212], ["O", 0.5275, 0.456, 0.6351], ["O", 0.2946, 0.8967, 0.4638], ["O", 0.8773, 0.002, 0.7285], ["O", 0.5563, 0.0109, 0.87], ["O", 0.3236, 0.0625, 0.8945], ["O", 0.6218, 0.6245, 0.8456], ["O", 0.8511, 0.4932, 0.7291], ["O", 0.7167, 0.3573, 0.4973], ["O", 0.6748, 0.4961, 0.3223], ["Ta", 0.7213, 0.6, 0.0132], ["O", 0.1127, 0.3888, 0.2343], ["Hf", 0.5039, 0.4947, 0.2509], ["Hf", 0.572, 0.8854, 0.2077], ["Hf", 0.5603, 0.8319, 0.9099], ["O", 0.4974, 0.5997, 0.4125], ["Hf", 0.8809, 0.4064, 0.5561], ["O", 0.5823, 0.5458, 0.0965], ["O", 0.9029, 0.4208, 0.3609], ["O", 0.0668, 0.6311, 0.1847], ["Ta", 0.8226, 0.0041, 0.3328], ["O", 0.2623, 0.2557, 0.3461], ["O", 0.9337, 0.0894, 0.2025], ["Ta", 0.6234, 0.5185, 0.4984], ["O", 0.8853, 0.2633, 0.6959], ["O", 0.7218, 0.902, 0.4393], ["O", 0.1228, 0.5797, 0.764], ["O", 0.0383, 0.5005, 0.5415], ["O", 0.4238, 0.1544, 0.4909], ["O", 0.1232, 0.0936, 0.0031], ["Hf", 0.4617, 0.9753, 0.4793], ["O", 0.1404, 0.7504, 0.5575], ["O", 0.0134, 0.4496, 0.9914], ["Hf", 0.9048, 0.3701, 0.8688], ["O", 0.7542, 0.1623, 0.3473], ["O", 0.3437, 0.6554, 0.6036], ["O", 0.4221, 0.7609, 0.8404], ["O", 0.3566, 0.1449, 0.1504], ["O", 0.7354, 0.9513, 0.2032], ["O", 0.7826, 0.5709, 0.5402], ["O", 0.9696, 0.9041, 0.3444]]}, "run_times": ["r²SCAN and HSE06 on the channel's crystal in our DFT code (4 atoms): 11 s on 16 vCPUs (Intel Xeon).", "melt, quench and vibrations of the glass with PET-MAD, 6 runs (96 atoms): 2,324 to 2,488 s each on 4 vCPUs (AMD EPYC).", "r²SCAN relaxation of the glass in our DFT code, 6 runs (96 atoms): 133 to 468 s each on 16 vCPUs (AMD EPYC, Intel Xeon).", "levels of the glass in our DFT code, once with HSE06 and twice with dielectric-dependent PBE0, 6 runs (96 atoms): 323 to 641 s each on 16 vCPUs (AMD EPYC, Intel Xeon).", "melt and quench of the insulator on the channel with PET-MAD, 10 runs (273 atoms): 571 to 1,569 s each on 16 vCPUs (AMD EPYC, Intel Xeon).", "r²SCAN relaxation of the stack in our DFT code, 10 runs (363 atoms): 396 to 597 s each on 16 vCPUs (AMD EPYC, Intel Xeon)."]}